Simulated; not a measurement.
{"formula": "SnSe2", "space_group": "P-3m1", "property": "the cohesive energy", "method": {"name": "diffusion Monte Carlo on cohesion, starting from the crystal as relaxed in r²SCAN+rVV10", "program": "QMCPACK 4.4.0; Quantum ESPRESSO 7.5", "as_run": ["QMCPACK calculated the energy by diffusion Monte Carlo, with the nodes of LDA's orbitals, for the structure that r²SCAN+rVV10 relaxed, and moved no atom."], "by_quantity": ["cohesive energy: diffusion Monte Carlo"], "in_general": "Fixed-node diffusion Monte Carlo on LDA's orbitals with ccECP pseudopotentials, extrapolated from two supercells and two time steps, without vibrations or spin–orbit coupling. In our tests this set-up missed twelve simple crystals' measurements without zero-point energy (Goldzak et al., 2022) by 0.05 eV per atom on average and 0.12 at most. r²SCAN's average was 0.06. This set-up missed some compounds of Ti or later groups' metals by up to 0.8. Quantum ESPRESSO gives the crystal's orbitals and size corrections, and QMCPACK its energy. The free atoms are QMCPACK's on PySCF's orbitals, or PySCF's alone for H, Li, Be, Na and Mg. Our own scripts extrapolate the energies.", "caveats": ["In our tests, compounds of Ga, Ge, In, Sn, Pb and Bi, whose pseudopotentials have the outer d shell in the core, were bound from 0.5 eV too strongly to 1.2 too weakly for each such atom, so the cohesive energy of SnSe₂ may be off by up to 0.40 eV per atom, beyond its error.", "Spin–orbit coupling, which is left out, lowers the free atoms by about 0.18 eV per atom, by measured or calculated levels, so the cohesive energy of SnSe₂ is too high by up to about that much, here and in a functional alike.", "The error is that of the walks' statistics and of the extrapolation from two supercells to an endless crystal, with an allowance for the fixed nodes and the pseudopotentials. That allowance, 0.06 eV per atom, mostly cancels between two forms of one formula. But a run scatters by about 0.02, or about its statistical error where that is larger, and such scatter doesn't cancel."]}, "notes": ["QMCPACK calculated the energy by diffusion Monte Carlo, with the nodes of LDA's orbitals, for the structure that r²SCAN+rVV10 relaxed, and moved no atom.", "The error is that of the walks' statistics and of the extrapolation from two supercells to an endless crystal, with an allowance for the fixed nodes and the pseudopotentials. That allowance, 0.06 eV per atom, mostly cancels between two forms of one formula. But a run scatters by about 0.02, or about its statistical error where that is larger, and such scatter doesn't cancel. The statistical error is a chosen aim, which longer walks would lower."], "values": {"cohesive_energy_by_diffusion_Monte_Carlo_in_eV_per_atom": 3.31, "correction_by_diffusion_Monte_Carlo_to_the_cohesive_energy_in_eV_per_atom": null}, "structure": {"cell": {"a": 3.825, "c": 6.232}, "sites": [["Sn", "1a", 0, 0, 0], ["Se", "2d", "1/3", "2/3", 0.2529]], "relaxed_in": "r²SCAN+rVV10", "starting_structure": "a measured one from the Crystallography Open Database"}, "notes_on_the_results": {"notes": ["Cohesive energy by diffusion Monte Carlo: 3.31 ± 0.07 eV per atom, from free atoms with the same pseudopotentials, without zero-point motion.", "r²SCAN+rVV10 itself gives 3.40 eV per atom. The difference, −0.09, doesn't count as a correction, since this set-up may have a larger error for such a compound.", "The walks were in supercells of 12 and 48 atoms at a time step of 0.025 Ha⁻¹, and in the smaller at 0.05 too. Their cohesive energies were first corrected in LDA, by +0.037 and −0.020 eV per atom for their k-points, and by −0.457 and −0.114 for their size, after Kwee, Zhang and Krakauer (2008). The extrapolation to an endless crystal then changes the larger's by −0.018, and that to no time step by +0.029. The walks' statistics alone give an error of 0.019. In our tests, compounds of Ga, Ge, In, Sn, Pb and Bi, whose pseudopotentials have the outer d shell in the core, were bound from 0.5 eV too strongly to 1.2 too weakly for each such atom, so the cohesive energy of SnSe₂ may be off by up to 0.40 eV per atom, beyond its error. Spin–orbit coupling, which is left out, lowers the free atoms by about 0.18 eV per atom, by measured or calculated levels, so the cohesive energy of SnSe₂ is too high by up to about that much, here and in a functional alike."], "on_the_method": {"uncertainty_of_the_calculation": {"cohesive energy": "0.07 eV per atom"}}}, "run_times": {"this_calculation": ["Quantum ESPRESSO, LDA ground states without and with the KZK finite-size correction (3 atoms, 144 k-points, 120 Ry cutoff): 15 s on 16 vCPUs (AMD EPYC)."]}}